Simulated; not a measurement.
{"material": "amorphous SiO₂/largely crystalline HfO₂ with an oxide layer of 50% Ho and 50% Tl", "family": "dipole layers between amorphous silica and largely crystalline hafnia", "design": {"dopant": "Ho", "codopant": "Tl", "share": 50}, "added_cations_1e14_per_cm2": {"Ho": 3.63, "Tl": 3.63}, "method": "Learned potentials made this structure. NEP89 quenched the two films, and PET-MAD relaxed them, and then, with every mass set to 25 u, melted the middle of the stack at 5000 K, held it at 3200 K for 4.5 ps, cooled it to 1400 K in 9 ps and then to 100 K, and relaxed it. r²SCAN in our DFT code at 500 eV (PAW, Γ point, dipole correction) then relaxed it for up to 12 steps, towards 0.12 eV/Å. Atoms tagged 0 stayed where the potentials put them, and those tagged 2 moved as one body. The undoped stacks' and crystalline oxides' values were calculated beforehand in our DFT code, with the same PAW files. A threshold shift is the vacuum step of a blank, which is the same stack with a layer of HfO₂, less this stack's. The learned potential is poor for open 4f shells, so it melted Y in place of Ho, and only the DFT relaxation tells the two apart. There Ho is trivalent, with its 4f electrons held in the core, so their levels are left out of the gap.", "check_against_measurements": "This method missed its check: for six elements, differences between mean shifts were 0.32 V off, where 0.25 was allowed and predicting no change gives 0.44. That supports a large change's direction, and not its size. The other quantities are unchecked. No measured shift was compared for Ho. No measured shift was compared for Tl.", "limits": "There is no silicon channel, gate metal or fixed charge, and the layer was put at the interface by hand. The potentials have no explicit long-range electrostatics. PET-MAD's energies favour large dipoles more than r²SCAN's do, so it probably exaggerates differences between layers. The slab's free faces can set its gap. The melt's height is fixed by an assumed volume for each oxide, which the added thickness mostly repeats.", "note": "This is one small glass. Its step scatters from glass to glass by 0.6 to 1.2 V, depending on the layer, so only the mean of many is a prediction. A state's shares are as our DFT code divides it among the atoms, and another division would give other shares.", "caution": "Some of these results are doubtful; see the notes after them.", "zero_of_the_shifts": "The blank only adds HfO₂ to HfO₂, which should shift nothing, yet its vacuum step lies 0.26 ± 0.05 V from that of the stack with no layer, for an unknown cause. So the zero of these shifts is unsure by about that much, and those from the blank were mostly more negative than the measured ones.", "threshold_shift_of_all_cells_V": {"mean": -0.807, "standard_error": 0.076, "cells": 126, "mean_from_the_stack_with_no_layer": -0.536}, "r2SCAN": {"vacuum_step_hafnia_less_silica_eV": -0.121, "slab_gap_eV": 3.611, "highest_filled_state_shares": {"Si": 0.0, "O": 0.61, "Hf": 0.03, "Tl": 0.35, "Ho": 0.01}, "lowest_empty_state_shares": {"Si": 0.11, "O": 0.45, "Hf": 0.03, "Tl": 0.38, "Ho": 0.03}, "threshold_shift_V": -1.662, "largest_force_left_eV_per_angstrom": 0.1, "dopants": {"Ho": {"effective_coordination_number": 5.24, "oxygen_bond_angstrom": 2.277, "share_of_its_oxygens_on_Si": 0.33, "share_of_its_oxygens_on_Hf": 0.72}, "Tl": {"effective_coordination_number": 3.97, "oxygen_bond_angstrom": 2.699, "share_of_its_oxygens_on_Si": 0.53, "share_of_its_oxygens_on_Hf": 0.53}}, "Si_O_Si_bridges": 45, "oxygens_on_one_Si": 6, "O_O_bonds": 0}, "structure_from_the_learned_potentials": {"cell_angstrom": [10.5, 10.5, 29.0], "elements": "Si Si Si O O Si O Si O O O O O Si O Si O Si O O O Si O O Si O O O O O Si Si Si O Si Si O Si O O O O Si O Si O O O O O Si Si O O O Si Si O O O Si O O Si O O O O O O O O O O Hf O Hf Hf Hf O O Hf O O O O O O Hf Hf O Hf Hf O O Hf Hf O O Hf Hf Hf O O O Hf O Hf O Hf Hf O O O O O Hf O O Hf O O O O O O O O O O Hf O O O O O Hf O O Hf O O O Hf Tl Tl O O Ho Tl O Tl Ho O O Ho Ho O O O", "tags": "0111111110000101010111011111001000110011111001111100000000010000100101112111222211211221122121221212212121112212111211221111212112112221212222211111111111111111", "positions_angstrom": [[6.223, 4.49, 6.456], [5.287, 4.7, 10.494], [7.544, 3.342, 9.05], [4.972, 4.557, 12.079], [0.268, 7.72, 11.062], [3.589, 4.824, 12.971], [1.091, 4.66, 9.516], [7.645, 6.86, 14.05], [2.483, 5.385, 11.854], [4.187, 0.811, 5.805], [7.568, 8.087, 5.907], [6.368, 3.982, 7.984], [7.666, 4.291, 5.708], [5.552, 9.215, 13.589], [9.73, 7.758, 7.388], [3.583, 10.267, 11.552], [4.166, 2.169, 7.999], [7.369, 9.829, 11.575], [9.373, 4.705, 7.642], [6.679, 10.276, 12.966], [3.13, 0.896, 12.625], [3.677, 1.94, 13.815], [4.89, 8.663, 6.26], [5.255, 1.98, 14.075], [9.2, 7.629, 11.479], [5.957, 6.136, 10.214], [8.384, 7.106, 10.16], [7.517, 0.596, 10.586], [3.679, 10.112, 8.099], [10.27, 10.38, 7.116], [7.606, 0.406, 8.966], [9.988, 9.17, 8.129], [6.169, 7.696, 6.716], [6.127, 0.39, 8.281], [6.814, 7.437, 9.836], [2.406, 5.396, 10.216], [9.416, 6.224, 5.358], [9.2, 7.764, 5.853], [9.066, 3.697, 9.69], [3.447, 4.345, 17.018], [5.033, 9.778, 15.005], [3.012, 3.352, 13.355], [1.496, 8.299, 10.124], [8.571, 9.499, 8.806], [10.389, 3.931, 8.655], [4.398, 9.173, 12.433], [8.035, 1.883, 8.441], [6.457, 3.522, 10.304], [2.363, 6.973, 9.758], [8.826, 9.181, 11.844], [9.216, 4.729, 6.012], [3.746, 9.859, 6.479], [6.428, 7.874, 8.339], [5.076, 3.48, 5.85], [2.205, 9.547, 5.938], [0.645, 10.102, 5.782], [0.906, 2.618, 6.113], [0.977, 9.071, 8.75], [0.717, 1.18, 5.31], [3.822, 4.688, 9.737], [3.995, 2.358, 6.379], [5.842, 6.102, 6.417], [2.51, 2.918, 5.987], [4.596, 0.791, 8.762], [4.367, 0.609, 10.365], [0.59, 2.769, 7.733], [10.373, 3.712, 5.436], [2.319, 9.439, 10.947], [10.183, 8.895, 5.087], [6.349, 7.813, 13.664], [6.469, 8.72, 10.78], [3.957, 5.618, 14.292], [9.768, 4.664, 22.091], [6.224, 10.028, 17.482], [7.614, 3.408, 17.977], [5.041, 8.532, 19.8], [1.019, 0.529, 22.384], [6.268, 8.437, 23.481], [2.764, 3.19, 23.483], [6.268, 9.911, 22.091], [3.482, 3.208, 19.631], [9.857, 5.257, 19.134], [6.267, 1.938, 21.898], [6.253, 6.754, 17.524], [4.592, 0.784, 20.299], [4.516, 1.894, 23.856], [1.018, 1.899, 23.856], [8.81, 4.885, 17.419], [9.701, 1.519, 19.598], [9.767, 3.192, 23.483], [2.769, 9.914, 22.097], [9.754, 8.566, 19.896], [6.264, 3.189, 23.482], [6.206, 4.445, 19.113], [1.018, 7.147, 23.856], [9.771, 8.441, 23.485], [6.274, 10.176, 19.452], [2.768, 1.941, 21.897], [9.786, 7.239, 18.423], [4.517, 0.527, 22.382], [4.515, 5.775, 22.376], [10.132, 0.57, 16.684], [6.271, 7.187, 21.894], [4.338, 5.987, 20.196], [8.013, 1.894, 23.854], [3.025, 8.052, 19.846], [8.108, 5.954, 20.234], [2.684, 1.16, 19.453], [8.018, 7.144, 23.85], [1.017, 5.78, 22.38], [6.265, 6.716, 19.547], [1.014, 4.341, 23.909], [6.356, 1.858, 18.873], [3.382, 1.551, 17.567], [1.024, 4.386, 17.897], [4.516, 4.335, 23.904], [1.988, 2.814, 16.741], [1.126, 5.544, 20.19], [9.774, 1.943, 21.899], [2.768, 8.439, 23.483], [9.771, 9.994, 18.46], [0.931, 0.74, 20.373], [8.086, 0.444, 20.307], [9.084, 3.417, 19.637], [8.016, 4.336, 23.905], [7.549, 8.483, 19.407], [9.77, 9.914, 22.096], [1.118, 8.494, 20.263], [1.177, 9.866, 16.05], [6.267, 4.661, 22.091], [2.722, 5.03, 18.879], [8.478, 10.392, 15.773], [4.519, 7.142, 23.849], [2.766, 7.19, 21.896], [9.778, 7.193, 21.897], [2.78, 6.954, 18.233], [8.016, 5.776, 22.378], [2.922, 9.789, 18.71], [2.764, 4.663, 22.094], [8.017, 0.525, 22.383], [4.52, 9.584, 23.908], [8.016, 9.586, 23.908], [1.02, 9.589, 23.913], [5.399, 2.934, 20.14], [9.72, 4.612, 15.182], [0.587, 0.442, 13.62], [2.874, 1.522, 15.155], [8.475, 7.461, 15.276], [5.342, 5.161, 16.002], [7.204, 3.27, 13.049], [6.55, 3.212, 16.293], [0.994, 7.248, 16.347], [6.554, 0.992, 15.809], [0.942, 1.714, 18.17], [7.018, 5.427, 14.439], [3.279, 10.162, 16.528], [7.871, 8.392, 17.108], [8.702, 6.741, 12.742], [0.333, 2.21, 15.658], [8.754, 1.767, 17.703]]}, "structure_after_r2SCAN": {"cell_angstrom": [10.5, 10.5, 29.0], "elements": "Si Si Si O O Si O Si O O O O O Si O Si O Si O O O Si O O Si O O O O O Si Si Si O Si Si O Si O O O O Si O Si O O O O O Si Si O O O Si Si O O O Si O O Si O O O O O O O O O O Hf O Hf Hf Hf O O Hf O O O O O O Hf Hf O Hf Hf O O Hf Hf O O Hf Hf Hf O O O Hf O Hf O Hf Hf O O O O O Hf O O Hf O O O O O O O O O O Hf O O O O O Hf O O Hf O O O Hf Tl Tl O O Ho Tl O Tl Ho O O Ho Ho O O O", "tags": "0111111110000101010111011111001000110011111001111100000000010000100101112111222211211221122121221212212121112212111211221111212112112221212222211111111111111111", "positions_angstrom": [[6.223, 4.49, 6.456], [5.27, 4.664, 10.469], [7.542, 3.328, 9.056], [4.892, 4.473, 12.026], [0.25, 7.656, 11.016], [3.51, 4.781, 12.895], [1.094, 4.657, 9.47], [7.536, 6.736, 13.926], [2.43, 5.352, 11.772], [4.187, 0.811, 5.805], [7.568, 8.087, 5.907], [6.368, 3.982, 7.984], [7.666, 4.291, 5.708], [5.479, 9.148, 13.516], [9.73, 7.758, 7.388], [3.542, 10.234, 11.479], [4.166, 2.169, 7.999], [7.351, 9.779, 11.567], [9.373, 4.705, 7.642], [6.621, 10.216, 12.935], [3.002, 0.891, 12.453], [3.53, 1.86, 13.694], [4.89, 8.663, 6.26], [5.09, 1.82, 13.989], [9.175, 7.569, 11.426], [5.954, 6.099, 10.212], [8.382, 7.085, 10.077], [7.511, 0.562, 10.592], [3.679, 10.112, 8.099], [10.27, 10.38, 7.116], [7.602, 0.396, 8.976], [9.988, 9.17, 8.129], [6.169, 7.696, 6.716], [6.127, 0.39, 8.281], [6.803, 7.401, 9.826], [2.414, 5.386, 10.147], [9.416, 6.224, 5.358], [9.2, 7.764, 5.853], [9.072, 3.682, 9.68], [3.218, 4.19, 16.753], [4.882, 9.678, 14.903], [2.924, 3.32, 13.302], [1.478, 8.252, 10.095], [8.571, 9.499, 8.806], [10.389, 3.931, 8.655], [4.345, 9.136, 12.346], [8.035, 1.873, 8.447], [6.444, 3.492, 10.287], [2.362, 6.955, 9.68], [8.804, 9.117, 11.816], [9.216, 4.729, 6.012], [3.746, 9.859, 6.479], [6.428, 7.874, 8.339], [5.076, 3.48, 5.85], [2.205, 9.547, 5.938], [0.645, 10.102, 5.782], [0.906, 2.618, 6.113], [0.977, 9.071, 8.75], [0.717, 1.18, 5.31], [3.828, 4.689, 9.663], [3.995, 2.358, 6.379], [5.842, 6.102, 6.417], [2.51, 2.918, 5.987], [4.596, 0.791, 8.762], [4.38, 0.589, 10.346], [0.59, 2.769, 7.733], [10.373, 3.712, 5.436], [2.296, 9.395, 10.885], [10.183, 8.895, 5.087], [6.279, 7.75, 13.575], [6.456, 8.677, 10.764], [3.85, 5.628, 14.181], [9.491, 4.504, 21.788], [6.054, 9.841, 17.279], [7.38, 3.281, 17.709], [4.776, 8.381, 19.538], [0.742, 0.369, 22.081], [5.991, 8.278, 23.178], [2.487, 3.031, 23.18], [5.991, 9.752, 21.789], [3.22, 3.055, 19.343], [9.615, 5.116, 18.84], [5.991, 1.779, 21.595], [6.038, 6.659, 17.264], [4.324, 0.641, 20.003], [4.239, 1.734, 23.553], [0.741, 1.74, 23.553], [8.572, 4.747, 17.131], [9.435, 1.354, 19.29], [9.491, 3.033, 23.18], [2.492, 9.754, 21.795], [9.507, 8.416, 19.652], [5.988, 3.03, 23.18], [5.919, 4.305, 18.791], [0.741, 6.988, 23.554], [9.494, 8.282, 23.182], [6.014, 10.01, 19.22], [2.491, 1.782, 21.595], [9.519, 7.099, 18.168], [4.241, 0.368, 22.08], [4.239, 5.616, 22.074], [9.891, 0.388, 16.391], [5.994, 7.028, 21.591], [4.063, 5.833, 19.895], [7.737, 1.735, 23.552], [2.765, 7.898, 19.551], [7.838, 5.775, 19.938], [2.412, 1.006, 19.178], [7.742, 6.985, 23.547], [0.74, 5.621, 22.078], [6.009, 6.574, 19.283], [0.737, 4.182, 23.607], [6.087, 1.716, 18.568], [3.109, 1.396, 17.311], [0.772, 4.243, 17.605], [4.239, 4.176, 23.601], [1.732, 2.673, 16.486], [0.872, 5.397, 19.896], [9.497, 1.784, 21.597], [2.492, 8.28, 23.18], [9.488, 9.833, 18.17], [0.646, 0.576, 20.073], [7.818, 0.306, 20.013], [8.848, 3.258, 19.318], [7.739, 4.177, 23.603], [7.299, 8.322, 19.194], [9.493, 9.754, 21.794], [0.869, 8.366, 19.986], [0.949, 9.73, 15.787], [5.99, 4.501, 21.788], [2.48, 4.888, 18.582], [8.244, 10.169, 15.524], [4.242, 6.983, 23.547], [2.49, 7.031, 21.593], [9.502, 7.034, 21.594], [2.521, 6.807, 17.941], [7.74, 5.616, 22.076], [2.675, 9.64, 18.428], [2.488, 4.504, 21.792], [7.741, 0.366, 22.08], [4.243, 9.424, 23.605], [7.74, 9.426, 23.606], [0.743, 9.43, 23.61], [5.133, 2.788, 19.834], [9.563, 4.523, 14.953], [0.406, 0.626, 13.304], [2.618, 1.371, 14.93], [8.39, 7.267, 15.162], [5.17, 5.067, 15.856], [7.083, 3.096, 13.098], [6.342, 3.127, 16.023], [0.757, 7.141, 16.023], [6.407, 0.857, 15.743], [0.662, 1.565, 17.886], [6.846, 5.321, 14.256], [3.027, 10.026, 16.268], [7.693, 8.261, 16.924], [8.614, 6.645, 12.628], [0.082, 2.058, 15.387], [8.44, 1.596, 17.357]]}, "notes_on_the_results": {"known_limit": "Where our DFT code holds a lanthanide's 4f shell in the core, it uses pslibrary's PAW files with an added f projector. That projector was set by agreement with VASP, so a repeat in VASP isn't wholly independent. "}, "run_times": ["melt and quench of 2 cells with the learned potential PET-MAD, 64 runs (160 atoms): 2,707 to 10,926 s each on 4 vCPUs (AMD EPYC, Intel Xeon).", "r²SCAN relaxation in our DFT code, 126 runs (160 atoms): 123 to 1,698 s each on 16 vCPUs (AMD EPYC, Intel Xeon).", "HSE06 single point in our DFT code, 4 runs (160 atoms): 469 to 783 s each on 16 vCPUs (AMD EPYC, Intel Xeon)."]}